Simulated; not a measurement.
{"formula": "PtH2I6", "space_group": "C2/c", "property": "electric field gradients and quadrupole couplings", "method": {"name": "r²SCAN+rVV10", "program": "dft", "known_error": "In our tests on 74 crystals, 83 quadrupole couplings of various elements lay typically 10% from the measured ones, and within 25% four times in five, though small ones can be far off."}, "notes": ["The gradients are for atoms at rest. Vzz is the tensor's principal value of largest size. A coupling is the size of eQVzz/h, for the isotope's tabulated quadrupole moment Q (Stone, IAEA, INDC(NDS)-0833, 2021). A site's number counts its element's sites in the structure's order.", "Spin–orbit coupling is left out, which can move the gradients at and beside Pt and I. In our tests it moved some heavy elements' by next to nothing, and Bi's in Bi₂Se₃ by over half.", "Our tests had no ²H."], "caution": "The crystal's structure or ground state is in some doubt; see the notes after the results.", "values": {"sites": {"Pt": {"Vzz_1e21_V_per_m2": null}, "H": {"Vzz_1e21_V_per_m2": 1.3, "asymmetry": 0.01, "isotope": "2H", "quadrupole_coupling_size_MHz": 0.09, "highest_NQR_line_MHz": 0.068}, "I1": {"Vzz_1e21_V_per_m2": -83.4, "asymmetry": 0.28, "Vzz_axis": "at 89° to its shortest bond (to Pt)", "isotope": "127I", "quadrupole_coupling_size_MHz": 1387, "highest_NQR_line_MHz": 410}, "I2": {"Vzz_1e21_V_per_m2": 93.3, "asymmetry": 0.16, "Vzz_axis": "towards a neighbouring Pt", "isotope": "127I", "quadrupole_coupling_size_MHz": 1552, "highest_NQR_line_MHz": 463}, "I3": {"Vzz_1e21_V_per_m2": 89.4, "asymmetry": 0.11, "Vzz_axis": "towards a neighbouring H", "isotope": "127I", "quadrupole_coupling_size_MHz": 1488, "highest_NQR_line_MHz": 445}}}, "structure": {"cell": {"a": 14.474, "b": 12.843, "c": 6.846, "beta": 108.73}, "sites": [["Pt", "4e", 0, 0.0749, 0.25], ["H", "8f", 0.1247, 0.4781, 0.8299], ["I", "8f", 0.1085, 0.0745, 1.0004], ["I", "8f", 0.1231, 0.2196, 0.4666], ["I", "8f", 0.1275, 0.3987, 0.0198]], "relaxed_in": "r²SCAN+rVV10", "starting_structure": "a calculated one from the Alexandria database"}, "ground_state": {"method": "r²SCAN+rVV10", "program": "dft", "energy_above_hull_meV_per_atom": 27, "magnetic_order": "none"}, "notes_on_the_results": {"notes": ["In 10²¹ V/m², Vzz comes out as +3.86 (asymmetry 0.10) at Pt. That isn't given as a value, since it's what is left of large parts that cancel, on which our codes have disagreed.", "By Löwdin's projections, I1's p orbital along the axis of Vzz holds 1.98 electrons, and the two across it 1.50 each on average; I2's p orbital along the axis of Vzz holds 1.35 electrons, and the two across it 1.94 each on average; I3's p orbital along the axis of Vzz holds 1.23 electrons, and the two across it 1.94 each on average. These counts move charge from anions to cations, so they compare only between sites with like neighbours, and to about 0.03 electron. In our tests such counts followed large changes of a gradient, but not always those of about 10%.", "The remaining notes are on the crystal's structure and ground state.", "In our tests on compounds of Rh, Ir, Pd, Pt or Au with oxygen or a halogen, so narrow a gap in r²SCAN+rVV10 was typically 45 to 65% narrower than HSE06's, which may itself be too wide."]}, "run_times": {"this_property": ["r²SCAN+rVV10 single point with electric field gradients (18 atoms, 75 k-points): 24 s on 16 vCPUs (Intel Xeon).", "r²SCAN+rVV10 single point (18 atoms, 75 k-points): 17 s on 16 vCPUs (AMD EPYC).", "Together these used 11 vCPU-minutes."]}}